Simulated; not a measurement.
{"formula": "Zr2IrPt", "space_group": "Pmc2_1", "property": "electric field gradients and quadrupole couplings", "method": {"name": "r²SCAN", "program": "dft", "known_error": "These runs use's own PAW data, which differ from the ground state's."}, "notes": ["The gradients are for atoms at rest. Vzz is the tensor's principal value of largest size. A coupling is the size of eQVzz/h, for the isotope's tabulated quadrupole moment Q (Stone, IAEA, INDC(NDS)-0833, 2021). A site's number counts its element's sites in the structure's order.", "Spin–orbit coupling is left out, which can move the gradients at and beside Ir and Pt. In our tests it moved some heavy elements' by next to nothing, and Bi's in Bi₂Se₃ by over half.", "We haven't compared a gradient at Pt with measurement, so the known error doesn't cover it."], "caution": "Some of these results are doubtful; see the notes after them.", "structure": {"cell": {"a": 4.377, "b": 5.435, "c": 6.314}, "sites": [["Zr", "2a", 0, 0.1151, 0], ["Zr", "2b", 0.5, 0.3956, 0.353], ["Ir", "2a", 0, 0.4193, 0.6315], ["Pt", "2b", 0.5, 0.0884, 0.7197]], "relaxed_in": "r²SCAN", "starting_structure": "a guess, made by putting other elements into another crystal's structure, and relaxing or resizing it with learned potentials"}, "values": {"sites": {"Zr1": {"Vzz_1e21_V_per_m2": -5.9, "asymmetry": 0.92, "isotope": "91Zr", "quadrupole_coupling_size_MHz": 25.1, "highest_NQR_line_MHz": 6.73}, "Zr2": {"Vzz_1e21_V_per_m2": 5.81, "asymmetry": 0.26, "isotope": "91Zr", "quadrupole_coupling_size_MHz": 24.7, "highest_NQR_line_MHz": 7.33}, "Ir": {"Vzz_1e21_V_per_m2": 17.2, "asymmetry": 0.02, "Vzz_axis": "at 85° to its shortest bond (to Zr)", "isotope": "191Ir", "quadrupole_coupling_size_MHz": 339, "highest_NQR_line_MHz": 170}, "Pt": {"Vzz_1e21_V_per_m2": 23.9, "asymmetry": 0.13}}}, "ground_state": {"method": "r²SCAN", "program": "dft", "energy_above_hull_meV_per_atom": 8, "magnetic_order": "none"}, "notes_on_the_results": {"notes": ["Among the atoms of Ir, Vzz lies along 2 different directions.", "By Löwdin's projections in the DFT code, Ir's d orbitals hold 8.05 electrons, and dxy + dx²−y² − (dxz + dyz)/2 − dz² is −0.03, with z along the axis of Vzz. These counts move charge from anions to cations, so they compare only between sites with like neighbours, and to about 0.03 electron. A positive imbalance makes Vzz more positive, but uneven p orbitals, which aren't counted, often outweigh it.", "The gradient at Pt is what is left of large parts that cancel.", "The gradient at Ir is less sure than the known error says.", "At Zr1, Zr2 and Pt, a coarser mesh of k-points may change the gradient by up to a quarter, or by 0.04 × 10²¹ V/m² where it is small.", "Where the asymmetry is near 1, Vzz's sign and axis say little."]}, "run_times": {"this_property": ["r²SCAN single point with electric field gradients (8 atoms, 2,574 k-points): 97 s on 4 vCPUs (Intel Xeon).", "r²SCAN single point with electric field gradients on a coarser k-mesh as a check (8 atoms, 1,260 k-points): 48 s on 4 vCPUs (Intel Xeon).", "r²SCAN single point (8 atoms, 588 k-points): 56 s on 4 vCPUs (AMD EPYC).", "Together these used 13 vCPU-minutes."]}}